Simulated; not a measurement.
{"formula": "Rb2NiCrS4", "space_group": "Fddd", "property": "effective masses", "method": {"name": "r²SCAN+rVV10 without spin–orbit coupling or phonons, as the bare bands' conductivity masses, averaged over each edge's carriers at 300 K", "program": "The DFT code and BoltzTraP2 26.3.1"}, "notes": ["A carrier's mass is the harmonic mean over directions.", "The distance to the next band is the least at one k-point, among the states within 0.1 eV of the edge.", "A density-of-states mass is that of one band with both spins which would hold as many carriers.", "The moments are held in their order, which a real crystal may have lost at 300 K. Another order, even of nearly the same energy, can halve or double a heavy mass.", "Coordinates of k are in the reciprocal axes of the conventional cell.", "The remaining notes are on the crystal's structure and ground state.", "r²SCAN's large moments can open a gap in a chalcogenide or pnictide of Fe, Co or Ni that is really a metal, as FeSe is, though a real gap may also be over twice as wide.", "r²SCAN+rVV10 can choose the wrong magnetic order, or give one to a crystal that really has none."], "caution": "Some of these results are doubtful; see the notes after them.", "values": {"electron_mass_mₑ": 5.1, "electron_masses_by_direction_mₑ": {"along b": 3.4, "along a": 5.4, "along c": 9.0}, "electron_density_of_states_mass_mₑ": 4.1, "effective_density_of_conduction_states_at_300_K_per_cm3": 2.1e+20, "conduction_bottom_at": "near k = (0, 0, 0.5)", "distance_to_the_next_conduction_band_of_its_spin_eV": 0.0, "distance_to_the_conduction_bottom_of_the_other_spin_eV": 0.31, "hole_mass_mₑ": 2.0, "hole_masses_by_direction_mₑ": {"along a": 1.1, "along b": 1.9, "along c": 13}, "hole_density_of_states_mass_mₑ": 2.5, "effective_density_of_valence_states_at_300_K_per_cm3": 9.9e+19, "valence_top_at": "near k = (0.5, 0.01, 0.07)", "distance_to_the_next_valence_band_of_its_spin_eV": 0.0, "distance_to_the_valence_top_of_the_other_spin_eV": 0.16}, "structure": {"origin_choice": 2, "cell": {"a": 5.204, "b": 13.189, "c": 22.991}, "sites": [["Rb", "16g", 0.125, 0.125, 0.4466], ["Ni", "8a", 0.125, 0.125, 0.125], ["Cr", "8b", 0.125, 0.125, 0.625], ["S", "32h", 0.1137, 0.2822, 0.9279]], "relaxed_in": "r²SCAN+rVV10", "starting_structure": "a calculated one from the Alexandria database"}, "ground_state": {"method": "r²SCAN+rVV10", "program": "dft", "energy_above_hull_meV_per_atom": 52, "magnetic_order": "ferrimagnetic"}, "notes_on_the_results": {"notes": ["HSE06 puts the conduction bottom at Γ, so the electrons' masses may differ from these.", "HSE06 puts the valence top at zone-boundary point k = (0.5, 0.5, 0.5), so the holes' masses may differ from these.", "The gap of these bands, 0.17 eV, is well under HSE06's, 1.01, but HSE06 can overstate the gaps of such compounds, so either may be the nearer.", "The real crystal may be a metal, without these band edges."], "on_the_method": {"known_error": "We have no test on magnets or on bands as narrow as its electrons', whose masses depend strongly on the functional, and whose real carriers often hop as small polarons."}}, "run_times": {"this_property": ["r²SCAN+rVV10 single point with band energies, 6 runs (16 atoms, 160 k-points, spin-polarised): from 45 s (bands at 2 k-points) to 1.8 min (bands at 320 k-points) on 16 vCPUs (Intel Xeon), summing to 7.2 min.", "BoltzTraP2, band interpolation and Boltzmann transport (16 atoms, 13 bands, 488 irreducible k-points): 4 s on 4 vCPUs (AMD EPYC).", "Together these used 1.9 vCPU-hours."]}}